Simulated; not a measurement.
{"formula": "CoPO4·H2O", "space_group": "C2/c", "property": "relaxed structure and formation energy", "method": {"name": "r²SCAN+U (U = 2.3 eV on Co)", "program": "dft", "known_error": "On oxides and halides with a U in our tests, it missed measured formation enthalpies by 0.03 eV per atom and volumes by 1% on average. Its competing phases and elements may have used any of our builds. Put on one zero, their energies agreed within 0.13 meV per atom in nine of ten, but about one magnetic run in fifty ended in another state."}, "notes": ["A learned potential took the relaxation's first steps, and DFT finished it. No distortion of lower symmetry was looked for, except any that an order of spins or orbitals brings, so the crystal may be unstable against one.", "The hull is built from a list of measured and predicted phases of these elements, in the same method. Most of those were relaxed by a learned potential and then loosely by DFT, which in a few left the potential's cell as it was.", "The energies of the metals with a U, and of O₂, F₂ and Cl₂, each have a shift that is fitted to measured formation enthalpies.", "The formation energy leaves out zero-point energy, which matters with so much hydrogen.", "A label such as O1 counts that element's sites, in the structure's order.", "The formation energy is relative to Co's fitted energy, H₂ molecules, black P (measured enthalpies usually start from red P or else from white P, which lies higher) and O₂'s fitted energy.", "Our list of phases has no other structure of this formula, so none was compared.", "In our tests on oxides, the gap in r²SCAN with a U missed measured ones by 0.5 eV on average, and was about as often too wide as too narrow.", "r²SCAN+U can choose the wrong magnetic order, or give one to a crystal that really has none."], "caution": "Some of these results are doubtful; see the notes after them.", "values": {"formation_energy_eV_per_atom": -1.676, "energy_above_hull_meV_per_atom": 8, "band_gap_eV": 1.52, "gap_is_direct": false, "least_direct_gap_eV": 1.62, "density_g_per_cm3": 3.29, "volume_Å3_per_atom": 9.64, "magnetic_order": "antiferromagnetic", "kind_of_order_is_decided_in_this_method": false, "net_moment_μB_per_formula_unit": 0.0, "dimensions_of_bonding": 3, "is_polar": false, "nearest_neighbours_Å": {"H–O": 1.01, "P–O": 1.53, "Co–O": 1.86}, "neighbours": {"Co": "6 O (2 at 1.86, 2 at 2.03 and 2 at 2.15 Å) [CoO₆ octahedron, uneven bonds, angles 86 to 94°]", "H": "1 O at 1.01 Å, facing 1 O at 1.61 Å (O–H···O 163°)", "P": "4 O (2 at 1.53 and 2 at 1.54 Å)", "O1": "2 H at 1.01 Å (109° apart) and 2 Co at 2.15 Å (Co–O–Co 124°)", "O2": "1 P at 1.54 Å and 1 Co at 1.86 Å (P–O–Co 141°)", "O3": "1 P at 1.53 Å and 1 Co at 2.03 Å (P–O–Co 129°)"}, "shortest_distances_of_other_pairs_Å": {"Co–Co": 3.79}, "lowest_mixture_of_other_formulas": [{"formula": "Co2P2O7·2H2O", "space_group": "P2_1/c", "share_of_atoms": 0.944, "formation_energy_eV_per_atom": -1.783, "structure_is_from": "the Materials Project"}, {"formula": "O2", "share_of_atoms": 0.056}], "energy_above_that_mixture_meV_per_atom": 8}, "structure": {"cell": {"a": 6.561, "b": 7.933, "c": 7.305, "beta": 114.04}, "sites": [["Co", "4c", 0.25, 0.25, 0], ["H", "8f", 0.091, 0.0485, 0.6996], ["P", "4e", 0, 0.4211, 0.25], ["O", "4e", 0, 0.8772, 0.25], ["O", "8f", 0.0347, 0.3073, 0.094], ["O", "8f", 0.2108, 0.4716, 0.8508]], "relaxed_in": "r²SCAN+U (U = 2.3 eV on Co)", "before_relaxation": {"source": "a guess, made by putting other elements into another crystal's structure, and relaxing or resizing it with learned potentials", "space_group": "C2/c", "cell": {"a": 6.498, "b": 7.548, "c": 7.08, "beta": 113.88}, "sites": [["Co", "4c", 0.25, 0.25, 0], ["H", "8f", 0.0912, 0.0466, 0.6963], ["P", "4e", 0, 0.4234, 0.25], ["O", "4e", 0, 0.8743, 0.25], ["O", "8f", 0.0231, 0.3085, 0.0833], ["O", "8f", 0.2142, 0.462, 0.8477]]}}, "notes_on_the_results": {"notes": ["Through its 6 O, Co shares corners with 2 Co (Co–O–Co 124°) and 4 P. Through its 4 O, P shares corners with 4 Co.", "Occupations of the d shells' natural orbitals, out of 1 for each spin, with U = 2.3 eV on Co: Co, majority 1.00 × 3, 0.99 × 2 and minority 1.00, 0.36, 0.19, 0.16, 0.13.", "The electrons with a U may settle in several states, and this is the lowest that a search found in this cell.", "The band gap is indirect, from a point near k = (0.44, 0.22, 0.22) to the zone-boundary point k = (0, 1, 0.5). The least direct gap lies at the zone-boundary point k = (0.5, 0.5, 0). Here k is in the reciprocal axes of the conventional cell."]}, "run_times": {"relaxation_and_ground_state": ["The learned potential PET-OMat, first guess at the structure, which DFT may not use (18 atoms): 13 s on 4 vCPUs (AMD EPYC).", "r²SCAN+U single point, 13 runs: from 7 s (18 atoms, 36 k-points, spin-polarised, light settings) to 32 s (18 atoms, 63 k-points, spin-polarised) on 4 vCPUs, summing to 2.9 min.", "r²SCAN+U single point, 9 runs: from 5 s (72 atoms, 12 k-points, spin-polarised, light settings) to 22 s (18 atoms, 245 k-points, spin-polarised) on 16 vCPUs, summing to 95 s.", "r²SCAN+U search for the lowest filling of the orbitals, 3 runs (18 atoms, 18 k-points, spin-polarised, light settings): 16 s to 1.9 min each on 4 vCPUs (Intel Xeon), summing to 3.1 min.", "r²SCAN+U relaxation, 5 runs (18 atoms): from 6 s (63 k-points, 9 steps) to 26 s (128 k-points, spin-polarised, 8 steps) on 16 vCPUs, summing to 61 s.", "r²SCAN+U single point with band energies, 3 runs (18 atoms, 245 k-points, spin-polarised): from 14 s (bands at 97 k-points) to 21 s (bands at 215 k-points) on 16 vCPUs, summing to 50 s.", "Together these used 80 vCPU-minutes."]}}